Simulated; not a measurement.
{"formula": "Gd3CuGeS7", "space_group": "P6_3", "property": "electric field gradients and quadrupole couplings", "method": {"name": "r²SCAN", "program": "dft", "known_error": "In our tests on 74 crystals, none a known magnet or with a U, 83 quadrupole couplings lay typically 10% from the measured ones, but small ones can be far off, and in four salts with nearly degenerate d orbitals Fe's Mössbauer splittings were mostly 1.6 to 3 times too large."}, "notes": ["The gradients are for atoms at rest. Vzz is the tensor's principal value of largest size. A coupling is the size of eQVzz/h, for the isotope's tabulated quadrupole moment Q (Stone, IAEA, INDC(NDS)-0833, 2021). A site's number counts its element's sites in the structure's order.", "Spin–orbit coupling is left out, which can move the gradients at and beside Gd. In our tests it moved some heavy elements' by next to nothing, and Bi's in Bi₂Se₃ by over half.", "The gradient at Gd is less sure than the known error says: in our tests on three metals, Gd's was 0.4 to 1.6 times the measured one.", "The gradients are those of the magnetic state, whose order, uneven filling of the orbitals or slight distortion can give a site a gradient or an asymmetry that the structure's symmetry forbids. Where it makes a site's atoms differ, the largest is given. An NQR line leaves out the hyperfine field of that order, which would split it.", "The remaining notes are on the crystal's structure and ground state.", "The gap in r²SCAN is typically 20 to 30% too narrow, by our tests.", "r²SCAN can choose the wrong magnetic order, or give one to a crystal that really has none."], "caution": "Some of these results are doubtful; see the notes after them.", "values": {"sites": {"Gd": {"Vzz_1e21_V_per_m2": -10.6, "asymmetry": 0.86, "isotope": "155Gd", "quadrupole_coupling_size_MHz": 325, "highest_NQR_line_MHz": 181}, "Cu": {"Vzz_1e21_V_per_m2": 8.74, "asymmetry": 0.0, "Vzz_axis": "along c", "isotope": "63Cu", "quadrupole_coupling_size_MHz": 46.5, "highest_NQR_line_MHz": 23.2}, "Ge": {"Vzz_1e21_V_per_m2": -2.16, "asymmetry": 0.0, "isotope": "73Ge", "quadrupole_coupling_size_MHz": 10.2, "highest_NQR_line_MHz": 1.71}, "S1": {"Vzz_1e21_V_per_m2": 13.5, "asymmetry": 0.0, "isotope": "33S", "quadrupole_coupling_size_MHz": 22.7, "highest_NQR_line_MHz": 11.3}, "S2": {"Vzz_1e21_V_per_m2": 2.84, "asymmetry": 0.82, "isotope": "33S", "quadrupole_coupling_size_MHz": 4.77, "highest_NQR_line_MHz": 2.64}, "S3": {"Vzz_1e21_V_per_m2": 13.3, "asymmetry": 0.1, "isotope": "33S", "quadrupole_coupling_size_MHz": 22.2, "highest_NQR_line_MHz": 11.1}}}, "structure": {"cell": {"a": 9.96, "c": 5.824}, "sites": [["Gd", "6c", 0.1315, 0.3573, 0], ["Cu", "2a", 0, 0, 0.0496], ["Ge", "2b", "1/3", "2/3", 0.417], ["S", "2b", "1/3", "2/3", 0.7921], ["S", "6c", 0.0961, 0.2555, 0.533], ["S", "6c", 0.1008, 0.58, 0.2601]], "relaxed_in": "r²SCAN", "starting_structure": "a calculated one from the Materials Project"}, "ground_state": {"method": "r²SCAN", "program": "dft", "energy_above_hull_meV_per_atom": 0, "magnetic_order": "ferrimagnetic", "kind_of_order_is_decided_in_this_method": false}, "notes_on_the_results": {"notes": ["By Löwdin's projections, Cu's d orbitals hold 9.74 electrons, and dxy + dx²−y² − (dxz + dyz)/2 − dz² is −0.11, with z along the axis of Vzz. These counts move charge from anions to cations, so they compare only between sites with like neighbours, and to about 0.03 electron. A positive imbalance makes Vzz more positive, but uneven p orbitals, which aren't counted, often outweigh it.", "Where the asymmetry is near 1, Vzz's sign and axis say little.", "The remaining notes are on the crystal's structure and ground state.", "The magnetic order is undecided, since the lowest states are too close to rank with confidence."]}, "run_times": {"this_property": ["r²SCAN single point with electric field gradients (24 atoms, 128 k-points, spin-polarised): 5.5 min on 16 vCPUs (AMD EPYC).", "r²SCAN single point (24 atoms, 128 k-points, spin-polarised): 5.4 min on 16 vCPUs (AMD EPYC).", "Together these used 2.9 vCPU-hours."]}}